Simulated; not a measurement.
{"subject": "Diffusion of P along the Σ9 (114)[1-10] symmetric tilt boundary of Rh (fcc)", "series": ["Solutes and the host's own atoms diffusing along the Σ9 (114)[1-10] symmetric tilt boundary of Rh (fcc), in which the moving element changes", "Diffusion of P along grain boundaries of Rh (fcc), in which the boundary changes", "Diffusion of P along the Σ9 (114)[1-10] symmetric tilt boundary of metals, in which the host changes"], "method": "Plane-wave PAW r²SCAN, at a cutoff of 450 eV, with no spin–orbit coupling, zero-point energy, tunnelling or entropy. The periodic cell has 216 sites and one defect, 10.7 Å from its images. Its size is fixed, as are the atoms at its second boundary, 12.3 Å away. The perfect crystal's cell has 108 sites, and meshes that are about as dense. A learned potential proposed the defect's forms and the hops between them, some of several atoms at once, within about 4.5 Å of the boundary. An optimiser of ours then relaxed on r²SCAN's forces the forms that might be lowest, and the forms and saddles of the lowest routes, aiming at 0.03 eV/Å, on 4 k-points and with a Gaussian smearing of 0.25 eV. Those runs had no spin. It passed by those of the host's hops that the potential, corrected by the case's DFT results, put about 0.3 eV or more under their route's top. Hops in which atoms pass from site to site in a ring round the cell were left out. Each relaxed hop was traced from end to end, in steps that move no atom by more than about 1 Å, so a short one may have no points but its ends and its top. No frequencies were calculated. Each energy is a single point on 20 k-points, with a search for lower electronic states, extrapolated from a smearing of 0.15 eV. There the program solves a few k-points and interpolates to the rest, and the search's trials take a coarser mesh. The other methods are such single points on r²SCAN's deciding structures, on 20 k-points, scaled to their own volume of Rh: PBEsol (360 eV, lengths × 0.9943) and RPBE (360 eV, lengths × 1.0142). Lengths, charges and moments are r²SCAN's. A route is a chain of hops that carries P on without end, at least partly along the named direction, and its migration barrier is its highest point over that defect's lowest form. A guest and its vacancy or extra atom travel together, within about half the cell's width, so routes on which they part are left out. Each activation energy counts from the lowest state in its own cell, so where the boundary binds the mover it can have a higher one than the crystal and still carry more. An activation energy adds the cost of forming that defect from the lowest state of P in the same cell, with the host's atoms taken from or given to the perfect crystal.", "known_errors": "In random cases without a gap, a second search, twice as hard and on another potential, changed the easiest direction's value by 0.03 eV on average (2% of the mean value), and by over 0.1 eV in 4 of 32, and the other direction's by 0.02 eV on average (1% of the mean value), and by over 0.1 eV in 3 of 32. In tests, mostly of metals' grain boundaries, a new search in a cell of about twice the area changed the easiest direction's value by 0.15 eV on average (8% of the mean value), and by over 0.1 eV in 7 of 12, and the other direction's by 0.13 eV on average (6% of the mean value), and by over 0.1 eV in 3 of 11. One ordered boundary or interface at 0 K isn't a real one, which is more disordered and has many routes.", "lab_check": "This sort missed its lab check, of activation energies in metals. Differences between guests in one metal were off by 0.41 eV, or 148% of their measured size. Differences between metals' self-diffusion were off by 0.50 eV, or 54% of their measured size. Most guests' measurements are of the triple product, which includes segregation, and were compared with the route's top over the guest in the perfect crystal. The median of three of our higher-energy boundaries stood for a polycrystal. Each was taken in its easiest direction, though a real polycrystal needs the harder ones too.", "clean_boundary": {"method": "r²SCAN", "crystal": "fcc", "sigma": 9, "disorientation_deg": 38.94, "energy_J_m2": 1.258, "excess_volume_A": 0.16, "work_of_separation_J_m2": 4.35, "roomiest_hole_radius_A": 2.01, "roomiest_hole_radius_in_the_bulk_A": 1.9, "repeat_in_coincidence_cells": 1, "found_by": "A search of 1,774 trials on interatomic potentials, ranked by the learned PET-MAD, varied the grains' slide, the boundary's number of atoms and its repeat, at the crystal's composition. r²SCAN relaxed the lowest candidates, and this is the lowest of those that ended soundly, or the simplest that ties with it. Another form lies within 3% of its energy."}, "in_the_perfect_crystal": [{"defect": "P on a site", "searched": {"PET-MAD": {"starts": 5, "forms": 1}, "r²SCAN": {"forms": 1}}, "forms": [{"form": "A", "P": {"neighbours_A": {"Rh": [2.61, 2.62, 2.63, 2.64, 2.65, 2.67, 2.67, 2.68, 2.68, 2.7, 2.71, 2.71]}, "next_atom_beyond_those_A": 3.76, "Voronoi_volume_A3": 13.4, "from_the_nearest_Rh_site_A": 0.06, "Bader_charge_e": -0.1}, "over_the_lowest_form_eV": {"r²SCAN": 0.0}}], "lowest_form_over_the_lowest_state_of_P_here_eV": {"r²SCAN": 0.0, "PBEsol": 0.0, "RPBE": 0.0}}, {"defect": "P in place of Rh, with one Rh vacancy", "searched": {"PET-MAD": {"starts": 20, "forms": 6, "paths": 21}, "r²SCAN": {"forms": 1, "paths": 2, "further_tops_looked_at": 1}}, "forms": [{"form": "A", "P": {"neighbours_A": {"Rh": [2.26, 2.26, 2.27, 2.27]}, "next_atom_beyond_those_A": 3.0, "Voronoi_volume_A3": 16.0, "from_the_nearest_Rh_site_A": 1.34, "Bader_charge_e": 0.22}, "emptiest_Rh_site_before_it_was_emptied": {"neighbours_A": {"Rh": [2.69, 2.69, 2.69, 2.69, 2.69, 2.69, 2.69, 2.69, 2.69, 2.69, 2.69, 2.69]}, "next_atom_beyond_those_A": 3.8, "Voronoi_volume_A3": 13.7}, "nearest_atom_to_that_site_now_A": 1.35, "P_to_that_A": 1.35, "over_the_lowest_form_eV": {"r²SCAN": 0.0}}], "lowest_form_over_the_lowest_state_of_P_here_eV": {"r²SCAN": 1.33, "PBEsol": 1.72, "RPBE": 1.25}, "main_hops": [{"hop": 1, "between_forms": ["A", "A"], "atoms_that_move_A": [["Rh", 2.58], ["Rh", 2.58], ["P", 1.9]], "P_at_the_top": {"neighbours_A": {"Rh": [2.22, 2.33, 2.33, 2.4, 2.4, 2.63, 2.67, 2.67]}, "next_atom_beyond_those_A": 2.9, "Voronoi_volume_A3": 12.1, "Bader_charge_e": 0.1}, "top_over_its_two_ends_eV": {"r²SCAN": [0.74, 0.74]}, "top_over_the_lowest_form_eV": {"r²SCAN": 0.74}}], "lowest_route_in_any_direction": {"hops_in_a_repeat": 2, "repeat_A": 3.8, "highest_hop": 1, "migration_barrier_eV": {"r²SCAN": 0.74, "PBEsol": 0.79, "RPBE": 0.65}}}, {"defect": "P as an interstitial, or on a site beside an interstitial Rh atom", "searched": {"PET-MAD": {"starts": 41, "forms": 2, "paths": 21}, "r²SCAN": {"forms": 2, "paths": 3}}, "forms": [{"form": "A", "P": {"neighbours_A": {"Rh": [2.15, 2.15, 2.15, 2.15, 2.15, 2.15]}, "next_atom_beyond_those_A": 3.33, "Voronoi_volume_A3": 9.9, "from_the_nearest_Rh_site_A": 1.9, "Bader_charge_e": 0.57}, "over_the_lowest_form_eV": {"r²SCAN": 0.0}}, {"form": "B", "P": {"neighbours_A": {"Rh": [2.06, 2.06, 2.06, 2.06]}, "next_atom_beyond_those_A": 3.16, "Voronoi_volume_A3": 11.9, "from_the_nearest_Rh_site_A": 1.64, "Bader_charge_e": 0.93}, "over_the_lowest_form_eV": {"r²SCAN": 2.03}}], "lowest_form_over_the_lowest_state_of_P_here_eV": {"r²SCAN": 1.03, "PBEsol": 1.43, "RPBE": 0.8}, "main_hops": [{"hop": 1, "between_forms": ["A", "B"], "atoms_that_move_A": [["P", 1.64]], "P_at_the_top": {"neighbours_A": {"Rh": [2.03, 2.03, 2.03, 2.19]}, "next_atom_beyond_those_A": 2.81, "Voronoi_volume_A3": 11.4, "Bader_charge_e": 0.9}, "top_over_its_two_ends_eV": {"r²SCAN": [2.13, 0.11]}, "top_over_the_lowest_form_eV": {"r²SCAN": 2.13}}], "lowest_route_in_any_direction": {"hops_in_a_repeat": 2, "repeat_A": 2.69, "highest_hop": 1, "migration_barrier_eV": {"r²SCAN": 2.13, "PBEsol": 2.21, "RPBE": 1.97}}}], "at_the_boundary": [{"defect": "P on a site", "searched": {"PET-MAD": {"starts": 26, "forms": 11}, "r²SCAN": {"forms": 3}}, "forms": [{"form": "A", "P": {"height_A": 0.72, "neighbours_A": {"Rh": [2.29, 2.29, 2.39, 2.39, 2.4, 2.4]}, "next_atom_beyond_those_A": 2.92, "Voronoi_volume_A3": 13.2, "from_the_nearest_Rh_site_A": 0.8, "Bader_charge_e": 0.1}, "over_the_lowest_form_eV": {"r²SCAN": 0.0}}, {"form": "B", "P": {"height_A": 0.64, "neighbours_A": {"Rh": [2.43, 2.43, 2.44, 2.48, 2.48, 2.62, 2.66, 2.66, 2.8, 2.8, 3.12]}, "next_atom_beyond_those_A": 3.61, "Voronoi_volume_A3": 13.0, "from_the_nearest_Rh_site_A": 0.03, "Bader_charge_e": -0.03}, "over_the_lowest_form_eV": {"r²SCAN": 0.14}}], "lowest_form_over_the_lowest_state_of_P_here_eV": {"r²SCAN": 0.0, "PBEsol": 0.0, "RPBE": 0.0}}, {"defect": "P in place of Rh, with one Rh vacancy", "searched": {"PET-MAD": {"starts": 242, "forms": 237, "paths": 604}, "r²SCAN": {"forms": 15, "paths": 14, "further_tops_looked_at": 11}}, "forms": [{"form": "A", "P": {"height_A": 1.29, "neighbours_A": {"Rh": [2.26, 2.31, 2.35, 2.35, 2.4, 2.45, 2.45]}, "next_atom_beyond_those_A": 3.41, "Voronoi_volume_A3": 13.9, "from_the_nearest_Rh_site_A": 1.49, "Bader_charge_e": 0.1}, "emptiest_Rh_site_before_it_was_emptied": {"height_A": 0.66, "neighbours_A": {"Rh": [2.57, 2.58, 2.58, 2.6, 2.63, 2.63, 2.69, 2.69, 2.71, 2.71, 3.01]}, "next_atom_beyond_those_A": 3.61, "Voronoi_volume_A3": 13.9}, "nearest_atom_to_that_site_now_A": 1.49, "P_to_that_A": 1.49, "over_the_lowest_form_eV": {"r²SCAN": 0.0}}, {"form": "B", "P": {"height_A": 0.72, "neighbours_A": {"Rh": [2.36, 2.39, 2.41, 2.43, 2.49, 2.54, 2.57, 2.59, 2.76]}, "next_atom_beyond_those_A": 3.23, "Voronoi_volume_A3": 12.9, "from_the_nearest_Rh_site_A": 0.12, "Bader_charge_e": 0.01}, "emptiest_Rh_site_before_it_was_emptied": {"height_A": 0.66, "neighbours_A": {"Rh": [2.57, 2.58, 2.58, 2.6, 2.63, 2.63, 2.69, 2.69, 2.71, 2.71, 3.01]}, "next_atom_beyond_those_A": 3.61, "Voronoi_volume_A3": 13.9}, "nearest_atom_to_that_site_now_A": 2.25, "P_to_that_A": 2.74, "over_the_lowest_form_eV": {"r²SCAN": 0.02}}, {"form": "C", "P": {"height_A": 1.51, "neighbours_A": {"Rh": [2.3, 2.34, 2.36, 2.37, 2.4, 2.52, 2.76, 2.85]}, "next_atom_beyond_those_A": 3.24, "Voronoi_volume_A3": 13.4, "from_the_nearest_Rh_site_A": 0.67, "Bader_charge_e": 0.08}, "emptiest_Rh_site_before_it_was_emptied": {"height_A": 1.08, "neighbours_A": {"Rh": [2.57, 2.58, 2.58, 2.67, 2.67, 2.69, 2.69, 2.83, 2.83, 2.83, 2.83, 2.9]}, "next_atom_beyond_those_A": 3.63, "Voronoi_volume_A3": 14.1}, "nearest_atom_to_that_site_now_A": 2.17, "P_to_that_A": 2.75, "over_the_lowest_form_eV": {"r²SCAN": 0.33}}, {"form": "D", "P": {"height_A": 0.47, "neighbours_A": {"Rh": [2.3, 2.31, 2.39, 2.5, 2.5, 2.52, 2.53]}, "next_atom_beyond_those_A": 3.06, "Voronoi_volume_A3": 13.7, "from_the_nearest_Rh_site_A": 0.6, "Bader_charge_e": 0.06}, "emptiest_Rh_site_before_it_was_emptied": {"height_A": 0.66, "neighbours_A": {"Rh": [2.57, 2.58, 2.58, 2.6, 2.63, 2.63, 2.69, 2.69, 2.71, 2.71, 3.01]}, "next_atom_beyond_those_A": 3.61, "Voronoi_volume_A3": 13.9}, "nearest_atom_to_that_site_now_A": 2.28, "P_to_that_A": 2.37, "over_the_lowest_form_eV": {"r²SCAN": 0.38}}, {"form": "E", "P": {"height_A": 1.43, "neighbours_A": {"Rh": [2.3, 2.32, 2.37, 2.39, 2.44, 2.47]}, "next_atom_beyond_those_A": 2.91, "Voronoi_volume_A3": 13.8, "from_the_nearest_Rh_site_A": 0.68, "Bader_charge_e": 0.08}, "emptiest_Rh_site_before_it_was_emptied": {"height_A": 0.66, "neighbours_A": {"Rh": [2.57, 2.58, 2.58, 2.6, 2.63, 2.63, 2.69, 2.69, 2.71, 2.71, 3.01]}, "next_atom_beyond_those_A": 3.61, "Voronoi_volume_A3": 13.9}, "nearest_atom_to_that_site_now_A": 2.28, "P_to_that_A": 2.54, "over_the_lowest_form_eV": {"r²SCAN": 0.42}}, {"form": "F", "P": {"height_A": 0.72, "neighbours_A": {"Rh": [2.29, 2.34, 2.41, 2.45, 2.52, 2.56, 2.76, 2.82]}, "next_atom_beyond_those_A": 3.04, "Voronoi_volume_A3": 13.9, "from_the_nearest_Rh_site_A": 0.31, "Bader_charge_e": 0.05}, "emptiest_Rh_site_before_it_was_emptied": {"height_A": 1.08, "neighbours_A": {"Rh": [2.57, 2.58, 2.58, 2.67, 2.67, 2.69, 2.69, 2.83, 2.83, 2.83, 2.83, 2.9]}, "next_atom_beyond_those_A": 3.63, "Voronoi_volume_A3": 14.1}, "nearest_atom_to_that_site_now_A": 2.34, "P_to_that_A": 2.44, "over_the_lowest_form_eV": {"r²SCAN": 0.45}}, {"form": "G", "P": {"height_A": 0.27, "neighbours_A": {"Rh": [2.24, 2.27, 2.28, 2.32, 2.42]}, "next_atom_beyond_those_A": 3.15, "Voronoi_volume_A3": 15.2, "from_the_nearest_Rh_site_A": 0.99, "Bader_charge_e": 0.16}, "emptiest_Rh_site_before_it_was_emptied": {"height_A": 1.08, "neighbours_A": {"Rh": [2.57, 2.58, 2.58, 2.67, 2.67, 2.69, 2.69, 2.83, 2.83, 2.83, 2.83, 2.9]}, "next_atom_beyond_those_A": 3.63, "Voronoi_volume_A3": 14.1}, "nearest_atom_to_that_site_now_A": 1.98, "P_to_that_A": 1.98, "over_the_lowest_form_eV": {"r²SCAN": 0.51}}, {"form": "H", "P": {"height_A": 0.25, "neighbours_A": {"Rh": [2.3, 2.36, 2.37, 2.45, 2.48, 2.61, 2.61]}, "next_atom_beyond_those_A": 2.99, "Voronoi_volume_A3": 13.7, "from_the_nearest_Rh_site_A": 0.51, "Bader_charge_e": 0.05}, "emptiest_Rh_site_before_it_was_emptied": {"height_A": 2.24, "neighbours_A": {"Rh": [2.57, 2.6, 2.62, 2.64, 2.64, 2.67, 2.67, 2.67, 2.67, 2.69, 2.69]}, "next_atom_beyond_those_A": 3.67, "Voronoi_volume_A3": 13.7}, "nearest_atom_to_that_site_now_A": 2.35, "P_to_that_A": 2.35, "over_the_lowest_form_eV": {"r²SCAN": 0.56}}, {"form": "I", "P": {"height_A": 1.39, "neighbours_A": {"Rh": [2.4, 2.42, 2.43, 2.46, 2.47, 2.48, 2.49, 2.79, 2.84]}, "next_atom_beyond_those_A": 3.33, "Voronoi_volume_A3": 13.2, "from_the_nearest_Rh_site_A": 0.52, "Bader_charge_e": 0.0}, "emptiest_Rh_site_before_it_was_emptied": {"height_A": 0.06, "neighbours_A": {"Rh": [2.59, 2.59, 2.63, 2.63, 2.67, 2.67, 2.69, 2.69, 2.83, 2.83, 2.85, 2.85]}, "next_atom_beyond_those_A": 3.61, "Voronoi_volume_A3": 14.0}, "nearest_atom_to_that_site_now_A": 2.38, "P_to_that_A": 3.28, "over_the_lowest_form_eV": {"r²SCAN": 0.66}}], "lowest_form_over_the_lowest_state_of_P_here_eV": {"r²SCAN": 0.79, "PBEsol": 0.87, "RPBE": 0.75}, "main_hops": [{"hop": 1, "between_forms": ["F", "G"], "atoms_that_move_A": [["Rh", 2.22], ["P", 1.18]], "P_at_the_top": {"height_A": 0.77, "neighbours_A": {"Rh": [2.21, 2.34, 2.37, 2.39, 2.4, 2.48, 2.68]}, "next_atom_beyond_those_A": 2.86, "Voronoi_volume_A3": 12.5, "Bader_charge_e": 0.11}, "top_over_its_two_ends_eV": {"r²SCAN": [0.3, 0.24]}, "top_over_the_lowest_form_eV": {"r²SCAN": 0.76}}, {"hop": 2, "between_forms": ["E", "E"], "atoms_that_move_A": [["Rh", 2.21]], "Rh_at_the_top": {"height_A": 0.63, "neighbours_A": {"P": [2.29], "Rh": [2.5, 2.51, 2.69, 2.75, 2.76]}, "next_atom_beyond_those_A": 3.02, "Voronoi_volume_A3": 16.2, "Bader_charge_e": 0.02}, "top_over_its_two_ends_eV": {"r²SCAN": [0.41, 0.41]}, "top_over_the_lowest_form_eV": {"r²SCAN": 0.84}}, {"hop": 3, "between_forms": ["D", "H"], "atoms_that_move_A": [["Rh", 1.99], ["P", 1.03]], "P_at_the_top": {"height_A": 0.71, "neighbours_A": {"Rh": [2.25, 2.28, 2.31, 2.33, 2.42, 2.56, 2.8]}, "next_atom_beyond_those_A": 3.0, "Voronoi_volume_A3": 12.7, "Bader_charge_e": 0.13}, "top_over_its_two_ends_eV": {"r²SCAN": [0.74, 0.57]}, "top_over_the_lowest_form_eV": {"r²SCAN": 1.13}}, {"hop": 4, "between_forms": ["C", "I"], "atoms_that_move_A": [["Rh", 2.92]], "Rh_at_the_top": {"height_A": 0.82, "neighbours_A": {"P": [2.3], "Rh": [2.49, 2.49, 2.65, 2.65, 2.78, 2.87, 2.96]}, "next_atom_beyond_those_A": 3.07, "Voronoi_volume_A3": 16.2, "Bader_charge_e": -0.0}, "top_over_its_two_ends_eV": {"r²SCAN": [0.87, 0.53]}, "top_over_the_lowest_form_eV": {"r²SCAN": 1.19}}], "lowest_route_along_[1-10]": {"hops_in_a_repeat": 4, "repeat_A": {"[1-10]": 2.69, "[22-1]": 0.0}, "highest_hop": 2, "migration_barrier_eV": {"r²SCAN": 0.84, "PBEsol": 0.98, "RPBE": 0.76}}, "lowest_route_along_[22-1]": {"hops_in_a_repeat": 22, "repeat_A": {"[1-10]": 2.69, "[22-1]": 11.4}, "highest_hop": 4, "migration_barrier_eV": {"r²SCAN": 1.19, "PBEsol": 1.33, "RPBE": 1.11}}}, {"defect": "P as an interstitial, or on a site beside an interstitial Rh atom", "searched": {"PET-MAD": {"starts": 157, "forms": 24, "paths": 214}, "r²SCAN": {"forms": 9, "paths": 6, "further_tops_looked_at": 4}}, "forms": [{"form": "A", "P": {"height_A": 2.57, "neighbours_A": {"Rh": [2.15, 2.15, 2.2, 2.23, 2.23, 2.27]}, "next_atom_beyond_those_A": 3.29, "Voronoi_volume_A3": 10.9, "from_the_nearest_Rh_site_A": 1.79, "Bader_charge_e": 0.4}, "over_the_lowest_form_eV": {"r²SCAN": 0.0}}, {"form": "B", "P": {"height_A": 0.97, "neighbours_A": {"Rh": [2.16, 2.16, 2.2, 2.24, 2.27, 2.27]}, "next_atom_beyond_those_A": 3.33, "Voronoi_volume_A3": 11.2, "from_the_nearest_Rh_site_A": 1.81, "Bader_charge_e": 0.38}, "over_the_lowest_form_eV": {"r²SCAN": 0.0}}, {"form": "C", "P": {"height_A": 1.91, "neighbours_A": {"Rh": [2.13, 2.13, 2.19, 2.26, 2.26, 2.26]}, "next_atom_beyond_those_A": 3.24, "Voronoi_volume_A3": 11.0, "from_the_nearest_Rh_site_A": 1.73, "Bader_charge_e": 0.43}, "over_the_lowest_form_eV": {"r²SCAN": 0.11}}, {"form": "D", "P": {"height_A": 3.62, "neighbours_A": {"Rh": [2.1, 2.17, 2.17, 2.17, 2.17]}, "next_atom_beyond_those_A": 2.7, "Voronoi_volume_A3": 10.8, "from_the_nearest_Rh_site_A": 1.46, "Bader_charge_e": 0.49}, "over_the_lowest_form_eV": {"r²SCAN": 0.33}}, {"form": "E", "P": {"height_A": 0.11, "neighbours_A": {"Rh": [2.11, 2.17, 2.17, 2.32, 2.33, 2.33]}, "next_atom_beyond_those_A": 2.83, "Voronoi_volume_A3": 10.9, "from_the_nearest_Rh_site_A": 1.46, "Bader_charge_e": 0.34}, "over_the_lowest_form_eV": {"r²SCAN": 0.48}}, {"form": "F", "P": {"height_A": 2.09, "neighbours_A": {"Rh": [2.17, 2.17, 2.19, 2.19, 2.22, 2.22, 2.54, 2.7, 2.71]}, "next_atom_beyond_those_A": 3.7, "Voronoi_volume_A3": 9.6, "from_the_nearest_Rh_site_A": 1.99, "Bader_charge_e": 0.35}, "over_the_lowest_form_eV": {"r²SCAN": 0.81}}], "lowest_form_over_the_lowest_state_of_P_here_eV": {"r²SCAN": 0.36, "PBEsol": 0.53, "RPBE": 0.27}, "main_hops": [{"hop": 1, "between_forms": ["C", "D"], "atoms_that_move_A": [["P", 2.26]], "P_at_the_top": {"height_A": 3.08, "neighbours_A": {"Rh": [2.07, 2.14, 2.15, 2.27]}, "next_atom_beyond_those_A": 2.67, "Voronoi_volume_A3": 11.7, "Bader_charge_e": 0.41}, "top_over_its_two_ends_eV": {"r²SCAN": [0.64, 0.42]}, "top_over_the_lowest_form_eV": {"r²SCAN": 0.75}}, {"hop": 2, "between_forms": ["E", "F"], "atoms_that_move_A": [["P", 3.58]], "P_at_the_top": {"height_A": 1.02, "neighbours_A": {"Rh": [2.06, 2.11, 2.11, 2.3, 2.3]}, "next_atom_beyond_those_A": 2.92, "Voronoi_volume_A3": 11.7, "Bader_charge_e": 0.5}, "top_over_its_two_ends_eV": {"r²SCAN": [1.88, 1.54]}, "top_over_the_lowest_form_eV": {"r²SCAN": 2.35}}], "lowest_route_along_[1-10]": {"hops_in_a_repeat": 2, "repeat_A": {"[1-10]": 2.69, "[22-1]": 0.0}, "highest_hop": 1, "migration_barrier_eV": {"r²SCAN": 0.75, "PBEsol": 0.79, "RPBE": 0.73}}, "lowest_route_along_[22-1]": {"hops_in_a_repeat": 6, "repeat_A": {"[1-10]": 2.69, "[22-1]": 11.4}, "highest_hop": 2, "migration_barrier_eV": {"r²SCAN": 2.35, "PBEsol": 2.46, "RPBE": 2.16}}}], "result": {"in the perfect crystal": {"carried_in_r²SCAN_by": "P in place of Rh, with one Rh vacancy", "activation_energy_eV": {"r²SCAN": 2.07, "PBEsol": 2.51, "RPBE": 1.89}}, "along [1-10]": {"carried_in_r²SCAN_by": "P as an interstitial, or on a site beside an interstitial Rh atom", "activation_energy_eV": {"r²SCAN": 1.11, "PBEsol": 1.32, "RPBE": 1.0}}, "along [22-1]": {"carried_in_r²SCAN_by": "P in place of Rh, with one Rh vacancy", "activation_energy_eV": {"r²SCAN": 1.99, "PBEsol": 2.2, "RPBE": 1.86}}, "segregation_energy_eV_negative_if_bound": {"r²SCAN": -0.96, "PBEsol": -0.79, "RPBE": -0.89}, "easiest_top_over_the_lowest_state_in_the_perfect_crystal_eV": {"r²SCAN": 0.14, "PBEsol": 0.53, "RPBE": 0.11}, "easiest_direction_less_the_perfect_crystal_eV": {"r²SCAN": -0.97, "PBEsol": -1.19, "RPBE": -0.89}, "agreement": "The methods agree on the sign. In r²SCAN, PBEsol and RPBE the activation energy is lower along the boundary. They span 0.30 eV, or 25% of the largest.", "with_the_segregation_energy_counted": {"about": "That difference plus the segregation energy is the change in the activation energy of the flux of P, while it's dilute and in equilibrium with the perfect crystal. A strongly bound one soon fills its sites, and then gains less.", "easiest_direction_less_the_perfect_crystal_eV": {"r²SCAN": -1.93, "PBEsol": -1.99, "RPBE": -1.79}, "agreement": "The methods agree on the sign. In r²SCAN, PBEsol and RPBE that flux has a lower activation energy along the boundary. They span 0.20 eV, or 10% of the largest."}, "log10_rates": {"about": "The common logarithm of (kT/h) exp(−E/kT), per second, with that activation energy as E. The prefactor is assumed, and entropies and correlation are left out, so it may be off by a few powers of ten.", "at_100_C": {"easiest direction": {"r²SCAN": -2.1, "PBEsol": -4.9, "RPBE": -0.6, "spread": 4.3}, "perfect crystal": {"r²SCAN": -15.1, "PBEsol": -21.0, "RPBE": -12.6, "spread": 8.4}}, "at_400_C": {"easiest direction": {"r²SCAN": 4.8, "PBEsol": 3.3, "RPBE": 5.7, "spread": 2.4}, "perfect crystal": {"r²SCAN": -2.4, "PBEsol": -5.6, "RPBE": -1.0, "spread": 4.6}}}}, "structures": {"of": "P as an interstitial, or on a site beside an interstitial Rh atom, at the boundary, relaxed in r²SCAN", "cell_A": [[10.7498, 0.0, 0.0], [5.3749, 11.4019, 0.0], [0.0, 0.0, 24.5042]], "boundary_at_z_A": 12.25, "symbols": "Rh Rh Rh Rh Rh Rh Rh Rh Rh Rh Rh Rh Rh Rh Rh Rh Rh Rh Rh Rh Rh Rh Rh Rh Rh Rh Rh Rh Rh Rh Rh Rh Rh Rh Rh Rh Rh Rh Rh Rh Rh Rh Rh Rh Rh Rh Rh Rh Rh Rh Rh Rh Rh Rh Rh Rh Rh Rh Rh Rh Rh Rh Rh Rh Rh Rh Rh Rh Rh Rh Rh Rh Rh Rh Rh Rh Rh Rh Rh Rh Rh Rh Rh Rh Rh Rh Rh Rh Rh Rh Rh Rh Rh Rh Rh Rh Rh Rh Rh Rh Rh Rh Rh Rh Rh Rh Rh Rh Rh Rh Rh Rh Rh Rh Rh Rh Rh Rh Rh Rh Rh Rh Rh Rh Rh Rh Rh Rh Rh Rh Rh Rh Rh Rh Rh Rh Rh Rh Rh Rh Rh Rh Rh Rh Rh Rh Rh Rh Rh Rh Rh Rh Rh Rh Rh Rh Rh Rh Rh Rh Rh Rh Rh Rh Rh Rh Rh Rh Rh Rh Rh Rh Rh Rh Rh Rh Rh Rh Rh Rh Rh Rh Rh Rh Rh Rh Rh Rh Rh Rh Rh Rh Rh Rh Rh Rh Rh Rh Rh Rh Rh Rh Rh Rh Rh Rh Rh Rh Rh Rh Rh Rh Rh Rh Rh Rh P", "lowest_form_A": [[0.67, 2.84, 0.06], [0.67, 10.68, 0.66], [0.67, 6.33, 1.08], [2.02, 1.38, 1.73], [0.67, 7.08, 22.78], [2.02, 0.63, 23.42], [2.02, 4.98, 23.85], [2.02, 8.54, 24.44], [3.36, 2.84, 0.06], [3.36, 10.68, 0.66], [3.36, 6.33, 1.08], [4.7, 1.38, 1.73], [3.36, 7.08, 22.78], [4.7, 0.63, 23.42], [4.7, 4.98, 23.85], [4.7, 8.54, 24.44], [6.05, 2.84, 0.06], [6.05, 10.68, 0.66], [6.05, 6.33, 1.08], [7.39, 1.38, 1.73], [6.05, 7.08, 22.78], [7.39, 0.63, 23.42], [7.39, 4.98, 23.85], [7.39, 8.54, 24.44], [8.73, 2.84, 0.06], [8.73, 10.68, 0.66], [8.73, 6.33, 1.08], [10.08, 1.38, 1.73], [8.73, 7.08, 22.78], [10.08, 0.63, 23.42], [10.08, 4.98, 23.85], [10.08, 8.54, 24.44], [2.02, 4.12, 2.22], [0.67, 8.62, 2.23], [0.67, 11.06, 3.19], [2.02, 6.62, 3.37], [0.67, 2.26, 3.84], [2.02, 9.16, 4.42], [0.67, 4.72, 4.63], [2.01, 0.37, 5.32], [0.67, 7.23, 5.61], [2.01, 2.84, 6.1], [0.67, 9.84, 6.58], [2.01, 5.32, 6.9], [0.67, 0.95, 7.59], [2.01, 7.91, 7.81], [0.67, 3.41, 8.38], [2.1, 10.36, 8.84], [0.67, 5.99, 9.03], [0.67, 8.37, 10.04], [1.96, 1.53, 10.02], [2.02, 4.29, 10.5], [0.67, 10.52, 11.43], [0.67, 6.34, 11.59], [0.67, 2.91, 12.23], [2.02, 8.45, 12.41], [2.02, 0.77, 12.91], [2.01, 5.12, 13.4], [0.67, 10.03, 14.04], [0.67, 7.29, 14.57], [2.01, 2.8, 14.54], [2.01, 0.36, 15.46], [0.67, 4.79, 15.68], [2.02, 9.16, 16.12], [0.67, 2.24, 16.73], [2.02, 6.7, 16.93], [0.67, 11.04, 17.59], [2.02, 4.19, 17.91], [0.67, 8.57, 18.4], [2.02, 1.53, 18.9], [0.67, 6.09, 19.2], [2.02, 10.44, 19.86], [0.67, 3.47, 20.08], [2.01, 7.98, 20.67], [0.67, 0.92, 21.14], [2.02, 5.36, 21.32], [2.02, 2.92, 22.27], [0.67, 9.83, 22.29], [4.7, 4.12, 2.22], [3.36, 8.62, 2.23], [3.36, 11.06, 3.19], [4.7, 6.62, 3.37], [3.36, 2.27, 3.83], [4.71, 9.16, 4.43], [3.36, 4.72, 4.64], [4.68, 0.36, 5.3], [3.36, 7.22, 5.62], [4.7, 2.85, 6.1], [3.36, 9.86, 6.6], [4.7, 5.32, 6.91], [3.34, 0.98, 7.58], [4.7, 7.93, 7.82], [3.35, 3.46, 8.35], [4.71, 10.46, 8.88], [3.35, 6.03, 9.04], [3.36, 8.45, 10.05], [4.48, 1.85, 10.16], [4.71, 4.39, 10.54], [3.38, 10.75, 11.22], [3.36, 6.38, 11.59], [3.36, 2.96, 12.3], [4.7, 8.54, 12.35], [4.7, 0.76, 12.92], [4.7, 5.13, 13.39], [3.36, 10.06, 13.98], [3.36, 7.3, 14.54], [4.71, 2.81, 14.54], [4.7, 0.36, 15.46], [3.36, 4.8, 15.67], [4.71, 9.16, 16.11], [3.36, 2.25, 16.73], [4.7, 6.7, 16.93], [3.36, 11.04, 17.59], [4.7, 4.19, 17.91], [3.36, 8.57, 18.4], [4.7, 1.53, 18.9], [3.36, 6.09, 19.2], [4.7, 10.43, 19.86], [3.36, 3.47, 20.08], [4.7, 7.98, 20.67], [3.36, 0.92, 21.14], [4.7, 5.36, 21.32], [4.7, 2.92, 22.27], [3.36, 9.83, 22.29], [7.39, 4.12, 2.22], [6.05, 8.62, 2.23], [6.05, 11.06, 3.19], [7.39, 6.62, 3.37], [6.05, 2.26, 3.83], [7.39, 9.16, 4.43], [6.05, 4.72, 4.64], [7.41, 0.36, 5.3], [6.05, 7.22, 5.63], [7.4, 2.85, 6.1], [6.05, 9.86, 6.62], [7.39, 5.32, 6.91], [6.05, 1.0, 7.48], [7.39, 7.93, 7.82], [6.05, 3.48, 8.39], [7.38, 10.46, 8.88], [6.05, 6.06, 9.05], [6.05, 8.47, 10.04], [7.62, 1.85, 10.16], [7.38, 4.39, 10.54], [6.05, 10.77, 11.19], [6.05, 6.42, 11.62], [6.05, 2.94, 12.26], [7.4, 8.54, 12.35], [7.39, 0.76, 12.92], [7.39, 5.13, 13.39], [6.05, 10.06, 13.98], [6.05, 7.3, 14.5], [7.39, 2.81, 14.54], [7.39, 0.36, 15.46], [6.05, 4.8, 15.67], [7.39, 9.16, 16.11], [6.05, 2.25, 16.73], [7.39, 6.7, 16.93], [6.05, 11.04, 17.59], [7.39, 4.19, 17.91], [6.05, 8.57, 18.39], [7.39, 1.53, 18.9], [6.05, 6.09, 19.2], [7.39, 10.43, 19.86], [6.05, 3.47, 20.08], [7.39, 7.98, 20.67], [6.05, 0.92, 21.14], [7.39, 5.36, 21.32], [7.39, 2.92, 22.27], [6.05, 9.83, 22.29], [10.08, 4.12, 2.22], [8.73, 8.62, 2.23], [8.73, 11.06, 3.19], [10.08, 6.62, 3.37], [8.74, 2.27, 3.83], [10.07, 9.16, 4.42], [8.73, 4.72, 4.64], [10.09, 0.37, 5.32], [8.73, 7.22, 5.62], [10.08, 2.84, 6.1], [8.73, 9.86, 6.6], [10.08, 5.32, 6.9], [8.76, 0.98, 7.58], [10.09, 7.91, 7.81], [8.74, 3.46, 8.35], [9.99, 10.36, 8.84], [8.74, 6.03, 9.04], [8.73, 8.45, 10.05], [10.14, 1.53, 10.01], [10.08, 4.28, 10.5], [8.71, 10.75, 11.22], [8.74, 6.38, 11.59], [8.74, 2.96, 12.3], [10.07, 8.46, 12.41], [10.08, 0.77, 12.91], [10.08, 5.12, 13.4], [8.73, 10.06, 13.98], [8.73, 7.3, 14.54], [10.09, 2.8, 14.54], [10.08, 0.36, 15.46], [8.73, 4.8, 15.67], [10.07, 9.16, 16.12], [8.74, 2.25, 16.73], [10.08, 6.7, 16.93], [8.73, 11.04, 17.59], [10.08, 4.19, 17.91], [8.73, 8.57, 18.4], [10.08, 1.53, 18.9], [8.73, 6.09, 19.2], [10.08, 10.44, 19.86], [8.73, 3.47, 20.08], [10.08, 7.98, 20.67], [8.73, 0.92, 21.14], [10.08, 5.36, 21.32], [10.08, 2.92, 22.27], [8.73, 9.83, 22.29], [0.67, 11.86, 9.68]], "top_of_the_easiest_route_A": [[0.67, 2.84, 0.06], [0.67, 10.68, 0.66], [0.67, 6.33, 1.08], [2.02, 1.38, 1.73], [0.67, 7.08, 22.78], [2.02, 0.63, 23.42], [2.02, 4.98, 23.85], [2.02, 8.54, 24.44], [3.36, 2.84, 0.06], [3.36, 10.68, 0.66], [3.36, 6.33, 1.08], [4.7, 1.38, 1.73], [3.36, 7.08, 22.78], [4.7, 0.63, 23.42], [4.7, 4.98, 23.85], [4.7, 8.54, 24.44], [6.05, 2.84, 0.06], [6.05, 10.68, 0.66], [6.05, 6.33, 1.08], [7.39, 1.38, 1.73], [6.05, 7.08, 22.78], [7.39, 0.63, 23.42], [7.39, 4.98, 23.85], [7.39, 8.54, 24.44], [8.73, 2.84, 0.06], [8.73, 10.68, 0.66], [8.73, 6.33, 1.08], [10.08, 1.38, 1.73], [8.73, 7.08, 22.78], [10.08, 0.63, 23.42], [10.08, 4.98, 23.85], [10.08, 8.54, 24.44], [2.01, 4.12, 2.21], [0.67, 8.62, 2.23], [0.67, 11.06, 3.18], [2.01, 6.62, 3.36], [0.66, 2.27, 3.83], [2.01, 9.17, 4.42], [0.66, 4.73, 4.63], [2.01, 0.39, 5.3], [0.66, 7.23, 5.6], [2.0, 2.86, 6.09], [0.66, 9.88, 6.58], [1.99, 5.33, 6.89], [0.66, 0.99, 7.56], [2.0, 7.94, 7.76], [0.65, 3.46, 8.37], [2.0, 10.5, 8.81], [0.66, 6.06, 9.04], [0.64, 8.52, 9.94], [2.0, 1.58, 9.92], [2.0, 4.3, 10.47], [0.64, 10.88, 11.07], [0.67, 6.48, 11.59], [0.64, 2.69, 12.08], [1.98, 8.8, 12.1], [2.0, 0.61, 12.95], [1.97, 4.76, 13.08], [0.66, 9.96, 14.03], [0.38, 7.32, 14.63], [2.01, 2.7, 14.48], [2.01, 0.3, 15.48], [0.67, 4.77, 15.58], [2.0, 9.14, 16.17], [0.68, 2.24, 16.69], [2.01, 6.66, 16.92], [0.67, 11.03, 17.61], [2.02, 4.18, 17.86], [0.67, 8.55, 18.42], [2.03, 1.56, 18.9], [0.68, 6.07, 19.19], [2.02, 10.43, 19.88], [0.67, 3.48, 20.06], [2.02, 7.97, 20.68], [0.68, 0.93, 21.14], [2.01, 5.36, 21.32], [2.02, 2.92, 22.27], [0.67, 9.83, 22.29], [4.7, 4.12, 2.21], [3.35, 8.62, 2.23], [3.36, 11.06, 3.18], [4.7, 6.62, 3.36], [3.35, 2.27, 3.83], [4.7, 9.17, 4.42], [3.35, 4.73, 4.63], [4.7, 0.39, 5.3], [3.35, 7.23, 5.6], [4.7, 2.86, 6.09], [3.35, 9.89, 6.58], [4.7, 5.33, 6.88], [3.35, 0.99, 7.55], [4.7, 7.94, 7.76], [3.35, 3.45, 8.36], [4.7, 10.5, 8.82], [3.35, 6.05, 8.97], [3.36, 8.51, 9.92], [4.68, 1.61, 9.93], [4.7, 4.32, 10.5], [3.36, 10.86, 11.08], [3.36, 6.4, 11.44], [3.35, 2.71, 12.09], [4.66, 8.63, 12.22], [4.69, 0.64, 12.95], [4.67, 4.96, 13.2], [3.34, 9.93, 14.03], [2.68, 7.06, 13.79], [4.69, 2.74, 14.46], [4.7, 0.31, 15.47], [3.34, 4.79, 15.54], [4.76, 9.28, 16.28], [3.36, 2.23, 16.68], [4.76, 6.59, 17.1], [3.36, 11.06, 17.63], [4.7, 4.14, 17.89], [3.34, 8.56, 18.45], [4.7, 1.53, 18.88], [3.36, 6.06, 19.23], [4.71, 10.43, 19.89], [3.36, 3.47, 20.07], [4.71, 7.97, 20.69], [3.37, 0.93, 21.14], [4.71, 5.36, 21.33], [4.7, 2.92, 22.27], [3.36, 9.83, 22.3], [7.39, 4.12, 2.21], [6.04, 8.62, 2.23], [6.04, 11.06, 3.18], [7.39, 6.62, 3.36], [6.04, 2.27, 3.83], [7.38, 9.17, 4.42], [6.04, 4.73, 4.63], [7.38, 0.39, 5.3], [6.04, 7.23, 5.6], [7.38, 2.86, 6.1], [6.04, 9.88, 6.59], [7.39, 5.33, 6.9], [6.04, 0.99, 7.56], [7.38, 7.94, 7.78], [6.04, 3.46, 8.38], [7.38, 10.49, 8.83], [6.04, 6.05, 9.03], [6.04, 8.5, 9.96], [7.37, 1.61, 9.94], [7.39, 4.34, 10.53], [6.03, 10.83, 11.11], [6.04, 6.44, 11.56], [6.04, 2.77, 12.13], [7.37, 8.61, 12.26], [7.38, 0.64, 12.93], [7.38, 5.0, 13.27], [6.03, 9.96, 14.01], [5.92, 7.19, 14.2], [7.38, 2.74, 14.46], [7.4, 0.31, 15.47], [6.04, 4.75, 15.58], [7.4, 9.12, 16.16], [6.04, 2.23, 16.68], [7.4, 6.65, 16.94], [6.08, 11.08, 17.66], [7.38, 4.17, 17.87], [6.09, 8.56, 18.46], [7.39, 1.54, 18.88], [6.1, 6.06, 19.27], [7.4, 10.43, 19.89], [6.05, 3.47, 20.07], [7.4, 7.97, 20.69], [6.05, 0.93, 21.14], [7.41, 5.34, 21.35], [7.39, 2.92, 22.27], [6.05, 9.83, 22.3], [10.07, 4.12, 2.21], [8.73, 8.62, 2.23], [8.73, 11.06, 3.18], [10.07, 6.62, 3.36], [8.73, 2.27, 3.83], [10.07, 9.17, 4.42], [8.73, 4.73, 4.63], [10.07, 0.39, 5.3], [8.72, 7.23, 5.6], [10.07, 2.86, 6.1], [8.72, 9.88, 6.58], [10.06, 5.34, 6.9], [8.72, 0.99, 7.56], [10.06, 7.94, 7.77], [8.72, 3.46, 8.39], [10.06, 10.5, 8.82], [8.72, 6.06, 9.05], [8.72, 8.5, 9.98], [10.06, 1.6, 9.93], [10.07, 4.35, 10.54], [8.72, 10.83, 11.11], [8.73, 6.46, 11.6], [8.73, 2.78, 12.14], [10.07, 8.62, 12.27], [10.05, 0.64, 12.96], [10.07, 5.08, 13.31], [8.72, 9.95, 14.03], [8.56, 7.24, 14.46], [10.08, 2.77, 14.45], [10.08, 0.34, 15.48], [8.72, 4.77, 15.6], [10.06, 9.15, 16.18], [8.73, 2.23, 16.68], [10.07, 6.66, 16.94], [8.74, 11.03, 17.61], [10.08, 4.17, 17.87], [8.74, 8.55, 18.42], [10.08, 1.55, 18.89], [8.75, 6.06, 19.2], [10.08, 10.42, 19.89], [8.74, 3.47, 20.06], [10.08, 7.97, 20.68], [8.74, 0.93, 21.14], [10.09, 5.36, 21.32], [10.08, 2.92, 22.27], [8.74, 9.83, 22.29], [3.98, 7.51, 15.34]]}, "run_times": ["search for forms and paths on the learned potential PET-MAD, 29 runs (107 to 217 atoms): 2 to 1,253 s each on 8 vCPUs (AMD EPYC, Intel Xeon).", "search for forms and paths on the learned potential PET-MAD, 2 runs (215 to 217 atoms): 5,624 to 6,204 s each on 16 vCPUs (AMD EPYC, Intel Xeon).", "force constants on the learned potential PET-MAD, from which DFT's optimiser starts, 21 runs (215 to 217 atoms): 64 to 428 s each on 8 vCPUs (AMD EPYC, Intel Xeon).", "r²SCAN relaxations of forms, paths and saddles in the DFT code, 26 runs (215 to 217 atoms): 17 to 142 s each on one H100.", "r²SCAN single point, with a search for lower electronic states, in the DFT code, 29 runs (107 to 217 atoms): 33 to 106 s each on one H100.", "PBEsol stresses of the perfect crystal, for its lattice, in the DFT code (1 atoms): 6 s on 16 vCPUs (AMD EPYC).", "PBEsol single point, with a search for lower electronic states, in the DFT code, 9 runs (215 to 217 atoms): 35 to 45 s each on one H100.", "RPBE stresses of the perfect crystal, for its lattice, in the DFT code (1 atoms): 5 s on 16 vCPUs (AMD EPYC).", "RPBE single point, with a search for lower electronic states, in the DFT code, 9 runs (215 to 217 atoms): 38 to 52 s each on one H100.", "r²SCAN single point, with a search for lower electronic states, in the DFT code, 2 runs (108 to 216 atoms): 39 to 89 s each on one H200.", "PBEsol single point, with a search for lower electronic states, in the DFT code (216 atoms): 39 s on one H200.", "RPBE single point, with a search for lower electronic states, in the DFT code (216 atoms): 42 s on one H200.", "r²SCAN relaxations of forms, paths and saddles in the DFT code, 11 runs (107 to 109 atoms): 252 to 2,412 s each on 8 vCPUs (AMD EPYC, Intel Xeon).", "PBEsol single point, with a search for lower electronic states, in the DFT code, 6 runs (107 to 109 atoms): 139 to 561 s each on 8 vCPUs (AMD EPYC, AMD EPYC 9755).", "RPBE single point, with a search for lower electronic states, in the DFT code, 6 runs (107 to 109 atoms): 259 to 474 s each on 8 vCPUs (AMD EPYC, AMD EPYC 9755)."]}